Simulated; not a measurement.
{"formula": "Ca2Rh3IrGa4", "space_group": "P-4m2", "property": "relaxed structure and formation energy", "method": {"name": "r²SCAN", "program": "dft", "known_error": "On alloys and other crystals with few anions or none in our tests, it missed measured formation enthalpies by 0.05 eV per atom and volumes by 1.5% on average. Its competing phases and elements may have used any of our builds. Put on one zero, their energies agreed within 0.13 meV per atom in nine of ten, but about one magnetic run in fifty ended in another state."}, "notes": ["A learned potential took the relaxation's first steps, and DFT finished it. No distortion of lower symmetry was looked for, except any that an order of spins or orbitals brings, so the crystal may be unstable against one.", "The values with spin–orbit coupling rest on a further run, with no atom moved. All the others leave it out.", "The hull is built from a list of measured and predicted phases of these elements, in the same method. Most of those were relaxed by a learned potential and then loosely by DFT, which in a few left the potential's cell as it was.", "In our tests the cohesive energies of 22 transition metals missed by 0.4 eV per atom on average, and a compound carries its elements' errors in proportion.", "The states at the Fermi level are averaged over about 0.1 eV.", "A label such as Rh1 counts that element's sites, in the structure's order.", "The formation energy is relative to fcc Ca, fcc Rh, fcc Ir and α-Ga.", "Our list of phases has no other structure of this formula, so none was compared."], "values": {"formation_energy_eV_per_atom": -0.734, "energy_above_hull_meV_per_atom": 16, "cohesive_energy_eV_per_atom": 4.63, "band_gap_eV": 0.0, "states_at_fermi_level_per_eV_per_atom": 0.33, "unenhanced_sommerfeld_coefficient_mJ_per_K2_per_mol_of_atoms": 0.78, "density_g_per_cm3": 7.89, "volume_Å3_per_atom": 18.09, "magnetic_order": "none", "formation_energy_with_spin_orbit_eV_per_atom": -0.727, "band_gap_with_spin_orbit_eV": 0.0, "states_at_fermi_level_with_spin_orbit_per_eV_per_atom": 0.34, "dimensions_of_bonding": 3, "is_polar": false, "nearest_neighbours_Å": {"Ir–Ga": 2.47, "Rh–Ga": 2.47, "Ca–Rh": 3.16}, "neighbours": {"Ca": "6 Rh (2 at 3.16 and 4 at 3.33 Å), 2 Ir at 3.16 Å and 8 Ga (4 at 3.22 and 4 at 3.37 Å)", "Rh1": "4 Ga at 2.47 Å, 4 Ir at 3.03 Å and 4 Ca at 3.16 Å [distorted cuboctahedron]", "Rh2": "5 Ga at 2.47 Å and 4 Ca at 3.33 Å", "Ir": "4 Ga at 2.47 Å, 4 Rh at 3.03 Å and 4 Ca at 3.16 Å [distorted cuboctahedron]", "Ga1 and Ga2": "4 Rh at 2.47 Å, 4 Ga at 3.03 Å and 4 Ca at 3.37 Å", "Ga3": "3 Rh at 2.47 Å, 2 Ir at 2.47 Å and 4 Ca at 3.22 Å"}, "shortest_distances_of_other_pairs_Å": {"Rh–Rh": 3.89}, "lowest_mixture_of_other_formulas": [{"formula": "CaRh2Ga2", "space_group": "I4/mmm", "share_of_atoms": 0.5, "formation_energy_eV_per_atom": -0.777, "structure_is_from": "OQMD"}, {"formula": "CaRhIrGa2", "space_group": "I-4m2", "share_of_atoms": 0.5, "formation_energy_eV_per_atom": -0.723, "structure_is_from": "Alexandria"}], "energy_above_that_mixture_meV_per_atom": 16}, "structure": {"cell": {"a": 4.286, "c": 9.846}, "sites": [["Ca", "2g", 0, 0.5, 0.2355], ["Rh", "1a", 0, 0, 0], ["Rh", "2g", 0, 0.5, 0.6241], ["Ir", "1b", 0.5, 0.5, 0], ["Ga", "1c", 0.5, 0.5, 0.5], ["Ga", "1d", 0, 0, 0.5], ["Ga", "2g", 0, 0.5, 0.8748]], "relaxed_in": "r²SCAN", "before_relaxation": {"source": "a calculated one from the Alexandria database", "space_group": "P-4m2", "cell": {"a": 4.311, "c": 9.998}, "sites": [["Ca", "2g", 0, 0.5, 0.2351], ["Rh", "1a", 0, 0, 0], ["Rh", "2g", 0, 0.5, 0.6256], ["Ir", "1b", 0.5, 0.5, 0], ["Ga", "1c", 0.5, 0.5, 0.5], ["Ga", "1d", 0, 0, 0.5], ["Ga", "2g", 0, 0.5, 0.8739]]}}, "notes_on_the_results": {"notes": ["No lower state came from starting with parallel spins."]}, "run_times": {"relaxation_and_ground_state": ["The learned potential PET-MAD, first guess at the structure, which DFT may not use (10 atoms): 11 s on 4 vCPUs (AMD EPYC).", "r²SCAN single point, 5 runs (10 atoms): from 8 s (192 k-points, light settings) to 22 s (192 k-points, spin-polarised, light settings) on 4 vCPUs (AMD EPYC), summing to 82 s.", "r²SCAN relaxation (10 atoms, 216 k-points, 5 steps): 18 s on 4 vCPUs (AMD EPYC).", "r²SCAN single point with band energies (10 atoms, 256 k-points, bands at 126 k-points): 17 s on 16 vCPUs (AMD EPYC).", "r²SCAN single point with density of states (10 atoms, 147 k-points, 1,176-point k-mesh for the density of states): 31 s on 4 vCPUs (AMD EPYC).", "r²SCAN+SOC single point with density of states (10 atoms, 147 k-points, 1,176-point k-mesh for the density of states): 45 s on 16 vCPUs (AMD EPYC).", "Together these used 26 vCPU-minutes."]}}